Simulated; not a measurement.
{"formula": "Ta3VS6", "space_group": "P6_322", "property": "orbital make-up of the electronic states", "method": {"name": "r²SCAN, with Löwdin's projections of the states", "program": "our DFT code", "known_error": "In our tests on 61 crystals, our DFT code and VASP agreed within 0.05 eV on a centre and 1 point on a share nine times in ten, but another choice of orbitals often changes a share by 10 to 60% of itself, and typically moves a centre by 0.1 eV, or by 0.3 for an early metal's d and 0.7 for a metal's p."}, "notes": ["Our DFT code projects the states on free atoms' orbitals, made orthogonal by Löwdin's method, and our own script averages over energy, so counts and shares are approximate.", "A shell's centre is the mean energy of the middle 80% of its filled states, over all its element's atoms, and its marks are the means around their 10% and 90% points. Its count includes its share of the bonds, so a formally empty shell has one too.", "Energies are from the Fermi level, and states are counted down to −17 eV. A shell may have gaps between its marks, so its centre is a mean and needn't be a level. Weight in a distant band can pull a mark far out, and the centre too.", "Densities of states are of both spins, and are converged to about 5%, except beside narrow peaks and in dips. Those at the Fermi level are averaged over about 0.1 eV, so beside a steep edge they take in its tail.", "The rest of the states lies in shells that aren't named, such as most elements' outer s, or in no orbital, as between the atoms. Most metals' empty p shells aren't projected on, so their neighbours' counts and shares take in part of that weight.", "These states are calculated without spin–orbit coupling, which would split Ta 5d.", "The remaining notes are on the crystal's structure and ground state.", "r²SCAN can give a metal moments that are too large, or that the real one lacks, and can choose the wrong order."], "caution": "The crystal's structure or ground state is in some doubt; see the notes after the results.", "structure": {"cell": {"a": 5.766, "c": 12.261}, "sites": [["Ta", "2a", 0, 0, 0], ["Ta", "4f", "1/3", "2/3", 0.502], ["V", "2c", "1/3", "2/3", 0.25], ["S", "12i", 0.0019, 0.3335, 0.1275]], "relaxed_in": "r²SCAN", "starting_structure": "a calculated one from the Materials Project"}, "values": {"filled_shells": {"Ta 5d": {"electrons_per_atom": 4.0, "centre_eV": null, "lower_mark_eV": null, "upper_mark_eV": -0.9}, "V 3d": {"electrons_per_atom": 3.8, "centre_eV": -2.5, "lower_mark_eV": -6.4, "upper_mark_eV": -1.0}, "S 3p": {"electrons_per_atom": 4.5, "centre_eV": -4.68, "lower_mark_eV": -6.8, "upper_mark_eV": -2.7}}, "states_at_the_fermi_level_per_eV_per_atom": 0.059, "mean_states_per_eV_per_atom_in_ranges_from_the_fermi_level": {"−1.5 to 0 eV": 0.45, "−0.3 to 0 eV": null, "0 to 0.3 eV": 0.19, "0 to 1.5 eV": 0.33}, "shares_at_the_fermi_level_percent": {"V 3d": 44, "Ta 5d": 31, "S 3p": 19, "the rest": 6}, "states_at_the_fermi_level_per_eV_per_atom_of_its_element": {"Ta 5d": 0.061, "V 3d": 0.26, "S 3p": 0.019}}, "ground_state": {"method": "r²SCAN", "program": "our DFT code", "energy_above_hull_meV_per_atom": 0, "magnetic_order": "antiferromagnetic"}, "notes_on_the_results": {"notes": ["Part of Ta 5d lies far down, among the s bands, which pull its lower mark down to −10.2 eV, and can pull its centre too, which comes out at −3.74 eV, so neither is given as a value.", "No mean is given from −0.3 to 0 eV, since so many states lie near the range's far end that the table's steps of 0.05 eV, with a slight error in the Fermi level, could change it by over a tenth.", "Within 1.5 eV of the Fermi level the density of states, per eV and atom and averaged over about 0.1 eV, is highest (1.12) at −1.40 eV. It stays above half of that from −1.53 to −0.93 eV, which reaches beyond those 1.5 eV. Within 1.5 eV of the Fermi level it is lowest (0.042) at −0.05 eV.", "The remaining notes are on the crystal's structure and ground state.", "The ground state's bands, in r²SCAN, touch or overlap only slightly, and that functional can close a real gap."]}, "run_times": {"this_property": ["Our DFT code, r²SCAN single point with density of states (40 atoms, 72 k-points, 504-point k-mesh for the density of states, spin-polarised): 21 min on 16 vCPUs (AMD EPYC)."]}}